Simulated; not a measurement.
{"formula": "CrRhAs2", "space_group": "Pmc2_1", "property": "magnetic ground state among collinear orders", "method": {"name": "r²SCAN", "program": "dft", "known_error": "On metals of V to Ni other than oxides and halides in our tests, it told rightly whether a magnet has a net moment or is an antiferromagnet in 82 of 96, made strong magnets' net moments 14% too large on average, and gave moments to 13 of 22 that have no magnetic order. Its competing phases and elements may have used any of our builds. Put on one zero, their energies agreed within 0.13 meV per atom in nine of ten, but about one magnetic run in fifty ended in another state."}, "notes": ["The moments are spins alone, and a site's is that within a sphere whose radius is about 0.4 of its atom's shortest bond.", "A label such as As1 counts that element's sites, in the structure's order.", "Moments that are too large can reverse the polarisation's sign, as they do in iron.", "r²SCAN puts the magnetic metals Cr, Fe and Co too low in energy beside many of their compounds, so one that has been made can seem unstable, most of all where that element is among its competing phases.", "In our tests r²SCAN made most magnetic metals' net moments too large, a few by over half. A weak moment can be several times too large, and even a large one may not be real."], "caution": "Some of these results are doubtful; see the notes after them.", "values": {"magnetic_order": "ferromagnetic", "kind_of_order_is_decided_in_this_method": true, "net_moment_μB_per_formula_unit": 2.45, "magnetisation_T": 0.46, "site_moments_μB": {"Cr": 2.62, "Rh": -0.09, "As1": -0.1, "As2": -0.14}, "spin_polarisation_at_fermi_level_percent": -1, "list_of_orders": [{"order": "parallel spins", "energy_meV_per_magnetic_atom": 0}, {"order": "spins opposed in none of the Cr–Cr pairs at 2.90 Å, none at 3.62 Å and half at 6.11 Å", "energy_meV_per_magnetic_atom": 26}, {"order": "spins opposed in none of the Cr–Cr pairs at 2.90 Å, none at 3.62 Å and all at 6.11 Å", "energy_meV_per_magnetic_atom": 54}, {"order": "spins opposed in half of the Cr–Cr pairs at 2.90 Å, none at 3.62 Å and none at 6.11 Å", "energy_meV_per_magnetic_atom": 62}, {"order": "spins opposed in all of the Cr–Cr pairs at 2.90 Å, none at 3.62 Å and none at 6.11 Å", "energy_meV_per_magnetic_atom": 122}]}, "structure": {"cell": {"a": 3.617, "b": 6.107, "c": 5.672}, "sites": [["Cr", "2a", 0, 0.0495, 0], ["Rh", "2b", 0.5, 0.4516, 0.0098], ["As", "2a", 0, 0.3356, 0.3019], ["As", "2b", 0.5, 0.163, 0.7054]], "relaxed_in": "r²SCAN", "starting_structure": "a calculated one from the Open Quantum Materials Database"}, "ground_state": {"method": "r²SCAN", "program": "dft", "energy_above_hull_meV_per_atom": 49}, "notes_on_the_results": {"notes": ["By their coarse meshes of k-points, the list's energies can be several meV off.", "The polarisation is averaged over about 0.1 eV, and is negative since it favours the minority spin.", "This is the lowest state found from 14 collinear starts. The list's distances and energies, per Cr, are from rougher runs with fewer k-points, on the structure relaxed from parallel spins. With the two compared states relaxed and with the full k-points, the best other state of short period (spins opposed in half of the pairs at 2.90 Å, none at 3.62 Å and none at 6.11 Å) lies 51 meV per Cr higher. An order that turns over less often, as with two layers up and two down, or unevenly, as with one spin in four, lies closer to parallel spins, at +25 meV per Cr with the full k-points, but isn't counted as the best other state. The list leaves out further states, from +77 up."]}}